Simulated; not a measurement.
{"formula": "Pb2Hf3S8", "space_group": "C2/m", "property": "orbital make-up of the electronic states", "method": {"name": "r²SCAN+rVV10, with Löwdin's projections of the states", "program": "our DFT code", "known_error": "In our tests on 61 crystals, our DFT code and VASP agreed within 0.05 eV on a centre and 1 point on a share nine times in ten, but another choice of orbitals often changes a share by 10 to 60% of itself, and typically moves a centre by 0.1 eV, or by 0.3 for an early metal's d and 0.7 for a metal's p."}, "notes": ["Our DFT code projects the states on free atoms' orbitals, made orthogonal by Löwdin's method, and our own script averages over energy, so counts and shares are approximate.", "A shell's centre is the mean energy of the middle 80% of its filled states, over all its element's atoms, and its marks are the means around their 10% and 90% points. Its count includes its share of the bonds, so a formally empty shell has one too.", "Energies are from the valence-band top, and states are counted down to −17 eV. A shell may have gaps between its marks, so its centre is a mean and needn't be a level. Weight in a distant band can pull a mark far out, and the centre too.", "The shares of the highest filled and the lowest empty state are means over any states that are degenerate with them. Those within 0.3 eV can differ, since a flatter band nearby can outweigh that state.", "The rest of the states lies in shells that aren't named, such as most elements' outer s, or in no orbital, as between the atoms. Most metals' empty p shells aren't projected on, so their neighbours' counts and shares take in part of that weight.", "These states are calculated without spin–orbit coupling, which would split Hf 5d and Pb 6p."], "caution": "The crystal's structure or ground state is in some doubt; see the notes after the results.", "structure": {"cell": {"a": 14.112, "b": 7.431, "c": 6.471, "beta": 108.03}, "sites": [["Pb", "4i", 0.2682, 0, 0.8388], ["Hf", "2a", 0, 0, 0], ["Hf", "4h", 0, 0.2605, 0.5], ["S", "4i", 0.1033, 0, 0.3982], ["S", "4i", 0.3861, 0, 0.5456], ["S", "8j", 0.1064, 0.2353, 0.8965]], "relaxed_in": "r²SCAN+rVV10", "starting_structure": "a calculated one from the Alexandria database"}, "values": {"filled_shells": {"Pb 6s": {"electrons_per_atom": 1.9, "centre_eV": -6.81, "lower_mark_eV": -9.4, "upper_mark_eV": -1.1}, "Pb 6p": {"electrons_per_atom": 1.4, "centre_eV": null, "lower_mark_eV": null, "upper_mark_eV": -1.4}, "Hf 5d": {"electrons_per_atom": 2.6, "centre_eV": null, "lower_mark_eV": null, "upper_mark_eV": -1.4}, "S 3p": {"electrons_per_atom": 4.7, "centre_eV": -2.46, "lower_mark_eV": -4.4, "upper_mark_eV": -0.8}}, "shares_within_0.3_eV_of_the_valence_band_top_percent": {"S 3p": 79, "Pb 6s": 12, "Hf 5d": 5, "Pb 6p": 1, "the rest": 2}, "shares_within_0.3_eV_of_the_conduction_band_bottom_percent": {"Hf 5d": 73, "Pb 6p": 11, "S 3p": 9, "the rest": 7}, "shares_of_the_highest_filled_state_percent": {"S 3p": 80, "Pb 6s": 13, "Hf 5d": 4, "the rest": 2}, "shares_of_the_lowest_empty_state_percent": {"Hf 5d": 77, "Pb 6p": 11, "S 3p": 5, "the rest": 6}}, "ground_state": {"method": "r²SCAN+rVV10", "program": "our DFT code", "energy_above_hull_meV_per_atom": 39, "magnetic_order": "none"}, "notes_on_the_results": {"notes": ["Part of Pb 6p lies far down, among the s bands, which pull its lower mark down to −12.4 eV, and can pull its centre too, which comes out at −4.45 eV, so neither is given as a value.", "Part of Hf 5d lies far down, among the s bands, which pull its lower mark down to −11.8 eV, and can pull its centre too, which comes out at −3.87 eV, so neither is given as a value.", "The remaining notes are on the crystal's structure and ground state.", "Spin–orbit coupling narrows the gap in r²SCAN+rVV10 little, if at all. In our tests on such compounds of Pb, Bi or Po, that gap was typically 20 to 30% narrower than HSE06's, which may itself be too wide."]}, "run_times": {"this_property": ["Our DFT code, r²SCAN+rVV10 single point with density of states (13 atoms, 4×4×4 k-mesh, 9×9×9 k-mesh for the density of states): 70 s on 16 vCPUs (Intel Xeon)."]}}